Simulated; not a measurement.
{"formula": "CsRb2CdBr5", "space_group": "I4/mcm", "property": "orbital make-up of the electronic states", "method": {"name": "r²SCAN+rVV10, with Löwdin's projections of the states", "program": "our DFT code", "known_error": "In our tests on 61 crystals, our DFT code and VASP agreed within 0.05 eV on a centre and 1 point on a share nine times in ten, but another choice of orbitals often changes a share by 10 to 60% of itself, and typically moves a centre by 0.1 eV, or by 0.3 for an early metal's d and 0.7 for a metal's p."}, "notes": ["Our DFT code projects the states on free atoms' orbitals, made orthogonal by Löwdin's method, and our own script averages over energy, so counts and shares are approximate.", "A shell's centre is the mean energy of the middle 80% of its filled states, over all its element's atoms, and its marks are the means around their 10% and 90% points. Its count includes its share of the bonds, so a formally empty shell has one too.", "In our tests against measurement (in arXiv:1505.05245 and arXiv:2007.11150), r²SCAN put the d states of Zn and Cd 1.6 to 3.2 eV too high.", "Energies are from the valence-band top, and states are counted down to −17 eV. A shell may have gaps between its marks, so its centre is a mean and needn't be a level. Weight in a distant band can pull a mark far out, and the centre too.", "The shares of the highest filled and the lowest empty state are means over any states that are degenerate with them. Those within 0.3 eV can differ, since a flatter band nearby can outweigh that state.", "The empty d shell of Cs isn't projected on, so the other atoms' shares take in part of that weight.", "These states are calculated without spin–orbit coupling, which would split Br 4p, Cs 5p and Rb 4p.", "The remaining notes are on the crystal's structure and ground state.", "The gap of a halide in r²SCAN+rVV10 is typically 25 to 35% too narrow, by our tests."], "caution": "Some of these results are doubtful; see the notes after them.", "values": {"filled_shells": {"Cs 5p": {"electrons_per_atom": 6.0, "centre_eV": -6.86, "lower_mark_eV": -6.9, "upper_mark_eV": -6.8}, "Rb 4p": {"electrons_per_atom": 6.0, "centre_eV": -9.5, "lower_mark_eV": -9.7, "upper_mark_eV": -9.4}, "Cd 4d": {"electrons_per_atom": 10.0, "centre_eV": -7.62, "lower_mark_eV": -7.7, "upper_mark_eV": -7.4}, "Br 4p": {"electrons_per_atom": 5.7, "centre_eV": -1.4, "lower_mark_eV": -2.8, "upper_mark_eV": -0.2}}, "shares_within_0.3_eV_of_the_valence_band_top_percent": {"Br 4p": 97, "the rest": 3}, "shares_within_0.3_eV_of_the_conduction_band_bottom_percent": {"Br 4p": 18, "the rest": 82}, "shares_of_the_highest_filled_state_percent": {"Br 4p": 99, "the rest": 1}, "shares_of_the_lowest_empty_state_percent": {"Br 4p": 15, "the rest": 85}}, "structure": {"cell": {"a": 9.138, "c": 15.569}, "sites": [["Cs", "4a", 0, 0, 0.25], ["Rb", "8h", 0.1538, 0.6538, 0], ["Cd", "4b", 0, 0.5, 0.25], ["Br", "4c", 0, 0, 0], ["Br", "16l", 0.1552, 0.6552, 0.355]], "relaxed_in": "r²SCAN+rVV10", "starting_structure": "a calculated one from the Alexandria database"}, "ground_state": {"method": "r²SCAN+rVV10", "program": "our DFT code", "energy_above_hull_meV_per_atom": 12, "magnetic_order": "none"}, "notes_on_the_results": {"notes": ["The highest energy at which Cs 5p holds most of the states is −6.75 eV, and the next band begins 2.75 eV above that. The highest energy at which Rb 4p holds most of the states is −9.30 eV, and the next band begins 1.60 eV above that.", "The rest of the states lies in shells that aren't named, such as most elements' outer s, or in no orbital, as between the atoms. At the conduction-band bottom it is so large that the named shells are a poor description. Most metals' empty p shells aren't projected on, so their neighbours' counts and shares take in part of that weight."]}, "run_times": {"this_property": ["Our DFT code, r²SCAN+rVV10 single point with density of states (18 atoms, 4×4×4 k-mesh, 7×7×7 k-mesh for the density of states): 33 s on 16 vCPUs (Intel Xeon)."]}}